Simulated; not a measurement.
{"material": "amorphous SiO₂/largely crystalline HfO₂ with an oxide layer of 75% Ac and 25% Gd", "family": "dipole layers between amorphous silica and largely crystalline hafnia", "design": {"dopant": "Gd", "codopant": "Ac", "share": 75}, "added_cations_1e14_per_cm2": {"Ac": 5.44, "Gd": 1.81}, "method": "Learned potentials made this structure. NEP89 quenched the two films, and PET-MAD relaxed them, and then, with every mass set to 25 u, melted the middle of the stack at 5000 K, held it at 3200 K for 4.5 ps, cooled it to 1400 K in 9 ps and then to 100 K, and relaxed it. r²SCAN in VASP at 420 eV (PAW, Γ point, dipole correction) then relaxed it for up to 12 steps, towards 0.12 eV/Å. Atoms tagged 0 stayed where the potentials put them, and those tagged 2 moved as one body. A threshold shift is the vacuum step of a blank, which is the same stack with a layer of HfO₂, less this stack's. The learned potential is poor for open 4f shells, so it melted Y in place of Gd, and only the DFT relaxation tells the two apart. There Gd is trivalent, with its 4f electrons held in the core, so their levels are left out of the gap. Our DFT code has no PAW file of Eu, Gd or Yb with 4f in the core, so VASP calculated these cells. The undoped ones are our DFT code's.", "check_against_measurements": "This method missed its check: for six elements, differences between mean shifts were 0.32 V off, where 0.25 was allowed and predicting no change gives 0.44. That supports a large change's direction, and not its size. The other quantities are unchecked. No measured shift was compared for Ac. Measured with Gd alone, in other stacks: about −0.35 V from a cap of unknown dose, though +0.11 V without the gate's silicon overlayer (Caraveo-Frescas et al., Applied Physics Letters, 2012).", "limits": "There is no silicon channel, gate metal or fixed charge, and the layer was put at the interface by hand. The potentials have no explicit long-range electrostatics. PET-MAD's energies favour large dipoles more than r²SCAN's do, so it probably exaggerates differences between layers. The slab's free faces can set its gap. The melt's height is fixed by an assumed volume for each oxide, which the added thickness mostly repeats.", "note": "This is one small glass. Its step scatters from glass to glass by 0.6 to 1.2 V, depending on the layer, so only the mean of many is a prediction. A state's shares are of its weight inside VASP's PAW spheres, and another division would give other shares.", "zero_of_the_shifts": "The blank only adds HfO₂ to HfO₂, which should shift nothing, yet its vacuum step lies 0.26 ± 0.05 V from that of the stack with no layer, for an unknown cause. So the zero of these shifts is unsure by about that much, and those from the blank were mostly more negative than the measured ones.", "threshold_shift_of_all_cells_V": {"mean": -0.62, "standard_error": 0.065, "cells": 128, "mean_from_the_stack_with_no_layer": -0.355}, "r2SCAN": {"vacuum_step_hafnia_less_silica_eV": -0.717, "slab_gap_eV": 4.405, "highest_filled_state_shares": {"O": 0.95, "Si": 0.0, "Hf": 0.05, "Ac": 0.0, "Gd": 0.0}, "lowest_empty_state_shares": {"O": 0.18, "Si": 0.01, "Hf": 0.71, "Ac": 0.06, "Gd": 0.04}, "threshold_shift_V": -1.668, "largest_force_left_eV_per_angstrom": 0.193, "dopants": {"Ac": {"effective_coordination_number": 5.24, "oxygen_bond_angstrom": 2.525, "share_of_its_oxygens_on_Si": 0.39, "share_of_its_oxygens_on_Hf": 0.68}, "Gd": {"effective_coordination_number": 5.24, "oxygen_bond_angstrom": 2.307, "share_of_its_oxygens_on_Si": 0.25, "share_of_its_oxygens_on_Hf": 0.75}}, "Si_O_Si_bridges": 40, "oxygens_on_one_Si": 16, "O_O_bonds": 0}, "structure_from_the_learned_potentials": {"cell_angstrom": [10.5, 10.5, 30.0], "elements": "O Si Si Si O O O Si O O O Si Si O Si O Si Si Si O Si O O Si O O O Si Si O O O O O Si O O Si O O Si O O O O Si O O Si O O O O Si O Si O O O Si Si O O Si O O O O O O O O Hf O O Hf O O O O Hf O O Hf Hf O Hf O O O Hf O Hf O O O O O Hf O Hf O O O Hf O O Hf O O Hf Hf O O Hf O O O O Hf Hf O O O O Hf O Hf O O Hf O O O Hf O O O Hf O Hf O O Hf Ac O O Ac O O O O O Ac Gd O O O O Ac Gd Ac Ac O", "tags": "11100011111001000110111001011001110001011000001100101011000001110010000121212211121221122211111221212111221211112122221122111122221211222222112111111111111111111111", "positions_angstrom": [[2.288, 5.519, 14.452], [3.392, 5.213, 11.025], [6.734, 6.971, 9.332], [1.159, 3.825, 6.213], [6.919, 7.622, 6.228], [6.469, 1.469, 6.45], [9.803, 4.415, 10.196], [8.15, 4.388, 10.55], [1.224, 0.927, 13.558], [7.611, 0.845, 11.496], [4.436, 9.336, 11.375], [8.874, 3.632, 6.538], [10.361, 4.846, 8.713], [6.59, 4.384, 14.809], [3.841, 4.795, 6.016], [1.033, 4.197, 7.799], [7.846, 0.888, 7.127], [7.134, 1.401, 10.025], [4.255, 0.078, 10.252], [4.77, 3.497, 5.617], [8.408, 10.007, 14.83], [10.037, 0.576, 10.736], [2.17, 3.508, 18.72], [8.081, 8.376, 7.112], [1.217, 0.791, 8.449], [7.8, 4.652, 12.073], [1.856, 8.238, 7.63], [3.349, 0.234, 15.974], [0.65, 10.374, 9.76], [8.982, 2.022, 6.831], [10.392, 9.069, 9.082], [6.314, 7.606, 10.767], [3.919, 6.752, 10.89], [7.578, 8.614, 15.164], [2.26, 1.358, 7.347], [3.602, 4.779, 7.616], [3.718, 9.927, 8.84], [9.123, 0.691, 12.1], [2.317, 4.683, 5.424], [7.524, 2.966, 10.041], [2.784, 4.189, 13.622], [7.567, 8.204, 8.672], [1.594, 2.268, 6.198], [10.159, 4.002, 5.586], [4.715, 6.122, 5.695], [6.066, 3.047, 6.501], [3.84, 4.602, 12.473], [5.574, 0.97, 9.98], [0.318, 7.854, 8.106], [0.245, 6.421, 8.879], [1.587, 9.638, 10.881], [8.157, 9.908, 6.571], [1.432, 3.479, 13.061], [4.162, 3.597, 8.558], [9.555, 2.08, 12.844], [4.951, 7.777, 11.641], [7.372, 3.883, 5.976], [3.384, 2.216, 8.159], [7.768, 0.681, 8.713], [3.17, 9.232, 7.464], [5.41, 7.195, 6.705], [1.819, 5.36, 10.945], [7.559, 5.649, 9.684], [0.43, 2.339, 13.697], [5.585, 6.609, 8.22], [2.811, 0.039, 6.57], [4.089, 4.125, 10.051], [9.612, 7.793, 6.985], [8.996, 4.578, 7.861], [4.389, 8.449, 6.773], [5.712, 3.369, 8.072], [3.354, 1.024, 11.22], [4.266, 10.467, 24.147], [2.518, 1.532, 16.432], [5.738, 10.468, 22.762], [3.12, 3.284, 20.445], [2.974, 8.724, 24.519], [8.259, 6.966, 22.568], [6.889, 10.431, 18.618], [6.961, 1.712, 20.949], [0.085, 5.351, 15.192], [8.262, 3.467, 22.569], [0.935, 4.637, 16.949], [4.266, 3.467, 24.15], [6.85, 5.22, 23.054], [4.618, 7.607, 19.566], [2.69, 7.611, 15.005], [5.734, 6.968, 22.76], [0.167, 1.717, 24.57], [0.167, 8.718, 24.573], [2.608, 10.35, 12.685], [1.668, 5.234, 20.84], [8.361, 3.142, 20.354], [1.738, 1.735, 20.928], [2.103, 6.678, 18.575], [3.013, 10.468, 22.562], [5.414, 8.716, 24.575], [9.952, 6.636, 19.204], [9.518, 3.467, 24.15], [4.187, 5.078, 20.318], [1.6, 5.222, 23.048], [10.002, 6.2, 13.433], [5.568, 2.737, 16.619], [2.244, 8.384, 13.182], [1.604, 1.719, 23.047], [0.482, 6.971, 22.757], [9.49, 9.19, 20.052], [6.854, 1.717, 23.055], [9.823, 3.694, 19.1], [9.446, 1.322, 20.412], [2.867, 7.054, 20.353], [8.554, 7.317, 20.421], [5.738, 3.468, 22.763], [5.769, 5.372, 17.765], [1.602, 8.72, 23.046], [0.487, 10.469, 22.757], [0.165, 5.219, 24.573], [5.412, 5.219, 24.576], [9.61, 10.107, 15.922], [5.724, 1.564, 18.214], [9.516, 6.968, 24.15], [8.264, 10.461, 22.57], [7.277, 2.898, 18.659], [0.837, 0.312, 18.471], [2.466, 9.337, 16.12], [7.84, 10.456, 20.405], [3.011, 3.47, 22.566], [9.521, 10.465, 24.149], [8.225, 5.22, 24.524], [8.227, 1.72, 24.525], [0.656, 0.105, 20.393], [2.971, 5.224, 24.519], [1.71, 8.754, 20.804], [7.384, 5.25, 20.757], [6.852, 8.718, 23.053], [3.007, 6.977, 22.564], [0.486, 3.47, 22.758], [2.975, 1.721, 24.519], [4.263, 6.97, 24.148], [5.415, 1.717, 24.576], [0.742, 5.142, 18.951], [4.685, 0.086, 16.949], [8.225, 8.717, 24.526], [5.813, 6.004, 19.611], [0.175, 8.681, 17.464], [9.057, 9.97, 13.21], [8.804, 5.628, 15.941], [7.411, 6.322, 13.727], [3.64, 3.332, 14.658], [0.034, 3.006, 15.141], [7.338, 7.264, 18.852], [4.255, 7.009, 16.024], [5.211, 7.444, 13.165], [5.82, 2.304, 14.077], [7.359, 4.228, 16.838], [7.077, 8.689, 21.0], [4.451, 2.179, 19.535], [7.396, 0.776, 14.869], [3.83, 0.244, 14.374], [3.658, 4.572, 16.774], [0.773, 2.281, 17.311], [5.985, 8.454, 17.107], [0.644, 7.173, 11.648], [0.916, 7.15, 15.786]]}, "structure_after_r2SCAN": {"cell_angstrom": [10.5, 10.5, 30.0], "elements": "O Si Si Si O O O Si O O O Si Si O Si O Si Si Si O Si O O Si O O O Si Si O O O O O Si O O Si O O Si O O O O Si O O Si O O O O Si O Si O O O Si Si O O Si O O O O O O O O Hf O O Hf O O O O Hf O O Hf Hf O Hf O O O Hf O Hf O O O O O Hf O Hf O O O Hf O O Hf O O Hf Hf O O Hf O O O O Hf Hf O O O O Hf O Hf O O Hf O O O Hf O O O Hf O Hf O O Hf Ac O O Ac O O O O O Ac Gd O O O O Ac Gd Ac Ac O", "tags": "11100011111001000110111001011001110001011000001100101011000001110010000121212211121221122211111221212111221211112122221122111122221211222222112111111111111111111111", "positions_angstrom": [[2.315, 5.643, 14.079], [3.438, 5.27, 10.884], [6.723, 6.978, 9.348], [1.159, 3.825, 6.213], [6.919, 7.622, 6.228], [6.469, 1.469, 6.45], [9.788, 4.404, 10.186], [8.148, 4.389, 10.542], [1.243, 1.024, 13.429], [7.607, 0.902, 11.468], [4.475, 9.433, 11.32], [8.874, 3.632, 6.538], [10.361, 4.846, 8.713], [6.718, 4.567, 14.696], [3.841, 4.795, 6.016], [1.033, 4.197, 7.799], [7.846, 0.888, 7.127], [7.129, 1.437, 9.992], [4.253, 0.152, 10.203], [4.77, 3.497, 5.617], [8.673, 10.38, 14.802], [9.997, 0.619, 10.611], [2.335, 3.344, 18.432], [8.081, 8.376, 7.112], [1.217, 0.791, 8.449], [7.706, 4.583, 12.053], [1.856, 8.238, 7.63], [3.598, 0.282, 15.707], [0.647, 10.392, 9.733], [8.982, 2.022, 6.831], [10.392, 9.069, 9.082], [6.255, 7.571, 10.795], [3.803, 6.883, 10.849], [8.17, 8.902, 15.373], [2.26, 1.358, 7.347], [3.602, 4.779, 7.616], [3.718, 9.927, 8.84], [9.161, 0.808, 12.001], [2.317, 4.683, 5.424], [7.527, 2.993, 9.962], [2.887, 4.259, 13.422], [7.567, 8.204, 8.672], [1.594, 2.268, 6.198], [10.159, 4.002, 5.586], [4.715, 6.122, 5.695], [6.066, 3.047, 6.501], [3.971, 4.717, 12.317], [5.571, 1.035, 9.912], [0.318, 7.854, 8.106], [0.245, 6.421, 8.879], [1.608, 9.711, 10.838], [8.157, 9.908, 6.571], [1.591, 3.506, 12.794], [4.162, 3.597, 8.558], [9.636, 2.249, 12.576], [4.87, 7.862, 11.634], [7.372, 3.883, 5.976], [3.384, 2.216, 8.159], [7.768, 0.681, 8.713], [3.17, 9.232, 7.464], [5.41, 7.195, 6.705], [1.879, 5.281, 10.656], [7.588, 5.687, 9.696], [0.504, 2.474, 13.444], [5.585, 6.609, 8.22], [2.811, 0.039, 6.57], [4.256, 4.187, 10.01], [9.612, 7.793, 6.985], [8.996, 4.578, 7.861], [4.389, 8.449, 6.773], [5.712, 3.369, 8.072], [3.34, 1.122, 11.113], [4.609, 10.277, 23.78], [2.736, 1.545, 16.19], [6.082, 10.278, 22.396], [3.35, 3.134, 20.082], [3.317, 8.535, 24.153], [8.602, 6.777, 22.201], [7.168, 10.315, 18.311], [7.284, 1.536, 20.62], [0.27, 5.447, 14.993], [8.605, 3.278, 22.202], [1.16, 4.584, 16.625], [4.609, 3.278, 23.783], [7.193, 5.031, 22.687], [4.92, 7.501, 19.309], [2.969, 7.604, 14.789], [6.076, 6.779, 22.393], [0.51, 1.527, 24.204], [0.51, 8.529, 24.206], [2.665, 10.461, 12.622], [1.954, 5.051, 20.528], [8.678, 2.953, 20.0], [2.064, 1.522, 20.578], [2.528, 6.35, 18.251], [3.356, 10.279, 22.195], [5.757, 8.527, 24.209], [10.307, 6.54, 18.892], [9.861, 3.278, 23.784], [4.464, 4.94, 19.991], [1.943, 5.032, 22.682], [10.027, 6.243, 13.243], [5.81, 2.721, 16.339], [2.359, 8.515, 13.061], [1.946, 1.53, 22.68], [0.825, 6.781, 22.391], [9.786, 9.031, 19.707], [7.196, 1.528, 22.689], [10.041, 3.6, 18.718], [9.76, 1.158, 20.024], [3.157, 6.867, 20.009], [8.891, 7.155, 20.086], [6.081, 3.279, 22.396], [6.061, 5.289, 17.596], [1.946, 8.53, 22.679], [0.83, 10.28, 22.39], [0.508, 5.029, 24.206], [5.755, 5.029, 24.209], [9.938, 10.793, 15.772], [6.016, 1.487, 17.851], [9.859, 6.779, 23.783], [8.607, 10.272, 22.203], [7.599, 2.708, 18.329], [1.07, 0.038, 18.105], [2.812, 9.346, 15.768], [8.153, 10.3, 20.062], [3.354, 3.28, 22.199], [9.864, 10.276, 23.782], [8.568, 5.031, 24.157], [8.57, 1.53, 24.158], [0.978, -0.108, 20.002], [3.314, 5.034, 24.152], [2.014, 8.558, 20.478], [7.703, 5.065, 20.448], [7.195, 8.528, 22.686], [3.35, 6.788, 22.197], [0.829, 3.281, 22.391], [3.318, 1.531, 24.152], [4.606, 6.78, 23.781], [5.758, 1.528, 24.209], [1.023, 4.994, 18.596], [4.932, 0.081, 16.674], [8.568, 8.528, 24.159], [6.108, 5.885, 19.415], [-0.131, 8.643, 17.014], [9.189, 10.16, 13.166], [9.014, 5.813, 15.775], [7.563, 6.423, 13.632], [3.743, 3.425, 14.461], [0.066, 3.173, 14.844], [7.663, 7.107, 18.562], [4.433, 6.905, 15.874], [5.034, 7.585, 13.19], [5.975, 2.505, 13.774], [7.669, 4.197, 16.611], [7.413, 8.522, 20.664], [4.746, 2.159, 19.141], [7.547, 1.022, 14.741], [4.032, 0.447, 14.098], [3.908, 4.494, 16.655], [0.805, 2.038, 16.903], [6.06, 8.358, 17.042], [0.888, 7.215, 11.591], [1.119, 7.218, 15.573]]}, "run_times": ["melt and quench of 2 cells with the learned potential PET-MAD, 64 runs (164 atoms): 2,941 to 5,178 s each on 4 vCPUs (AMD EPYC, Intel Xeon).", "r²SCAN relaxation in VASP, 128 runs (164 atoms): 1,108 to 4,688 s each on 16 vCPUs (AMD EPYC, Intel Xeon).", "HSE06 single point in VASP, 4 runs (164 atoms): 1,620 to 2,258 s each on 16 vCPUs (AMD EPYC, Intel Xeon)."]}